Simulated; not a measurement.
{"formula": "Hf5Ti5Sn6", "space_group": "Amm2", "property": "electric field gradients and quadrupole couplings", "method": {"name": "r²SCAN", "program": "dft", "known_error": "In our tests on 74 crystals, 83 quadrupole couplings of various elements lay typically 10% from the measured ones, and within 25% four times in five, though small ones can be far off."}, "notes": ["The gradients are for atoms at rest. Vzz is the tensor's principal value of largest size. A coupling is the size of eQVzz/h, for the isotope's tabulated quadrupole moment Q (Stone, IAEA, INDC(NDS)-0833, 2021). A site's number counts its element's sites in the structure's order.", "Spin–orbit coupling is left out, which can move the gradients at and beside Hf and Sn. In our tests it moved some heavy elements' by next to nothing, and Bi's in Bi₂Se₃ by over half."], "values": {"sites": {"Hf1": {"Vzz_1e21_V_per_m2": -6.66, "asymmetry": 0.67, "isotope": "177Hf", "quadrupole_coupling_size_MHz": 543, "highest_NQR_line_MHz": 111}, "Hf2": {"Vzz_1e21_V_per_m2": -8.52, "asymmetry": 0.6, "isotope": "177Hf", "quadrupole_coupling_size_MHz": 694, "highest_NQR_line_MHz": 143}, "Hf3": {"Vzz_1e21_V_per_m2": 10.9, "asymmetry": 0.63, "isotope": "177Hf", "quadrupole_coupling_size_MHz": 887, "highest_NQR_line_MHz": 182}, "Ti1": {"Vzz_1e21_V_per_m2": -2.58, "asymmetry": 0.31, "Vzz_axis": "along b (towards a neighbouring Sn)", "isotope": "49Ti", "quadrupole_coupling_size_MHz": 15.4, "highest_NQR_line_MHz": 3.26}, "Ti2": {"Vzz_1e21_V_per_m2": -2.73, "asymmetry": 0.33, "Vzz_axis": "along a (towards a neighbouring Ti)", "isotope": "49Ti", "quadrupole_coupling_size_MHz": 16.3, "highest_NQR_line_MHz": 3.45}, "Sn1": {"Vzz_1e21_V_per_m2": 13.2, "asymmetry": 0.36}, "Sn2": {"Vzz_1e21_V_per_m2": 10.6, "asymmetry": 0.6}, "Sn3": {"Vzz_1e21_V_per_m2": 12.4, "asymmetry": 0.62}, "Sn4": {"Vzz_1e21_V_per_m2": 11.1, "asymmetry": 0.62}}}, "structure": {"cell": {"a": 5.516, "b": 14.084, "c": 8.305}, "sites": [["Hf", "2a", 0, 0, 0], ["Hf", "4d", 0, 0.1172, 0.3598], ["Hf", "4e", 0.5, 0.1189, 0.1264], ["Ti", "2b", 0.5, 0, 0.4992], ["Ti", "8f", 0.2503, 0.1681, 0.747], ["Sn", "2a", 0, 0, 0.6426], ["Sn", "2b", 0.5, 0, 0.8438], ["Sn", "4d", 0, 0.2015, 0.044], ["Sn", "4e", 0.5, 0.1959, 0.4472]], "relaxed_in": "r²SCAN", "starting_structure": "a calculated one from the Alexandria database"}, "ground_state": {"method": "r²SCAN", "program": "dft", "energy_above_hull_meV_per_atom": 0, "magnetic_order": "none"}, "notes_on_the_results": {"notes": ["At Hf1, Hf2, Hf3, Sn1, Sn2, Sn3 and Sn4, a coarser mesh of k-points may change the gradient by up to a quarter, or by 0.04 × 10²¹ V/m² where it is small."]}, "run_times": {"this_property": ["r²SCAN single point with electric field gradients, 2 runs (16 atoms): 38 s (288 k-points) and 2.0 min (576 k-points) on 16 vCPUs (Intel Xeon)."]}}